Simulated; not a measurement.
{"formula": "SrCa2SnSe4", "space_group": "P2/m", "property": "dielectric response", "method": {"name": "r²SCAN perturbation theory for the field, and r²SCAN+rVV10 finite displacements for the vibrations, at 0 K", "program": "dft", "known_error": "In our tests against measurements, in r²SCAN, electronic permittivities of main-group and closed-shell compounds were typically 4% too high (65 crystals), and static ones from 20 to 40 were 16% off (20, mostly measured at room temperature)."}, "notes": ["The indices and the reflectance, at normal incidence, hold well below the gap and above the vibrations, and the polarisability is by Clausius and Mossotti's relation. A single permittivity is a mean over directions, and the single index and the reflectance follow from the mean electronic permittivity. The principal indices are listed lowest first, and the birefringence is their spread.", "Tensors have x along a and y in the plane of a and b, and a Born tensor is that of the atom at its site's listed position, with a row for each direction of the field. An element's sites are numbered in the structure's order.", "The listed frequencies are harmonic, at Γ and transverse, with each degenerate set given once. Stability away from Γ wasn't calculated.", "The values leave out spin–orbit coupling.", "The remaining notes are on the crystal's structure and ground state.", "The gap in r²SCAN+rVV10 is typically 20 to 30% too narrow, by our tests."], "values": {"static_permittivity": 27.2, "electronic_permittivity": 6.64, "ionic_permittivity": 20.6, "refractive_index": 2.58, "principal_refractive_indices": [2.531, 2.585, 2.616], "birefringence": 0.085, "reflectance_below_the_gap": 0.194, "electronic_polarisability_Å3_per_formula_unit": 34.2, "static_permittivity_tensor": [[20.9, 0, -2.6], [0, 39.4, 0], [-2.6, 0, 21.4]], "electronic_permittivity_tensor": [[6.42, 0, -0.07], [0, 6.84, 0], [-0.07, 0, 6.66]], "born_charges_e": [{"site": "Sr", "mean": 2.26, "tensor": [[2.71, 0, 0.26], [0, 2.23, 0], [0.18, 0, 1.85]]}, {"site": "Ca1", "mean": 2.8, "tensor": [[3.02, 0, 0.12], [0, 2.47, 0], [0.12, 0, 2.92]]}, {"site": "Ca2", "mean": 2.2, "tensor": [[1.69, 0, -0.18], [0, 2.27, 0], [-0.12, 0, 2.65]]}, {"site": "Sn", "mean": 3.72, "tensor": [[3.31, 0, -0.31], [0, 4.32, 0], [-0.3, 0, 3.55]]}, {"site": "Se1", "mean": -2.91, "tensor": [[-2.45, 0, -0.44], [0, -3.42, 0], [-0.46, 0, -2.84]]}, {"site": "Se2", "mean": -2.59, "tensor": [[-2.91, 0, 0.5], [0, -2.22, 0], [0.52, 0, -2.64]]}], "infrared_active_frequencies_cm-1": [46, 63, 69, 74, 90, 105, 128, 143, 151, 162, 171, 180, 181, 212, 221], "permittivity_that_each_adds": [8.42, 1.18, 0.78, 2.53, 2.12, 0.75, 0.09, 0.77, 0.64, 0.95, 1.12, 0.24, 0.63, 0.22, 0.17], "other_optical_frequencies_cm-1": [116, 117, 126, 128, 148, 159], "highest_polar_longitudinal_frequency_cm-1": 251}, "structure": {"cell": {"a": 7.366, "b": 4.256, "c": 7.42, "beta": 109.37}, "sites": [["Sr", "1a", 0, 0, 0], ["Ca", "1f", 0, 0.5, 0.5], ["Ca", "1g", 0.5, 0, 0.5], ["Sn", "1e", 0.5, 0.5, 0], ["Se", "2m", 0.2496, 0, 0.7401], ["Se", "2n", 0.2567, 0.5, 0.2617]], "relaxed_in": "r²SCAN+rVV10", "starting_structure": "a calculated one from the Alexandria database"}, "ground_state": {"method": "r²SCAN+rVV10", "program": "dft", "energy_above_hull_meV_per_atom": 42, "magnetic_order": "none"}, "notes_on_the_results": {"notes": ["Of the 20.6 that the ions add to the mean permittivity, 8.42 comes from the vibration at 46 cm⁻¹ (kinetic energy 79% Sn and 16% Se), 2.53 from that at 74 cm⁻¹ (59% Sn, 29% Se and 10% Ca) and 2.12 from that at 90 cm⁻¹ (37% Se, 36% Sn and 23% Sr). The polar vibrations' mean frequency, weighted by what each adds and taken over inverse squares, is 62 cm⁻¹.", "The lowest optical vibration's kinetic energy is 79% Sn and 16% Se, and the highest one's 83% Ca.", "The structure's symmetry forbids piezoelectricity."]}, "run_times": {"this_property": ["r²SCAN+rVV10 finite-difference Γ-point phonons with their ground state (8 atoms, 80 k-points): 97 s on 16 vCPUs (Intel Xeon).", "r²SCAN DFPT permittivity and Born charges with their ground state (8 atoms, 80 k-points, further k-points of its own for the field's response): 57 s on 16 vCPUs (AMD EPYC).", "Together these used 41 vCPU-minutes."]}}